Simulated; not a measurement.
{"formula": "SrCaZnP2", "space_group": "Cmc2_1", "property": "band gap", "method": {"name": "HSE06, without phonons or spin–orbit coupling, but for the values that name the coupling", "program": "dft", "known_error": "In our tests on 150 semiconductors to which it gave 1 to 4 eV, HSE06 missed the measured gap by 0.3 eV on average, and was up to about 1 eV too narrow in ionic ones."}, "notes": ["Coordinates of k are in the reciprocal axes of the conventional cell."], "structure": {"cell": {"a": 4.147, "b": 16.181, "c": 6.949}, "sites": [["Sr", "4a", 0, 0.203, 0], ["Ca", "4a", 0, 0.028, 0.3146], ["Zn", "4a", 0, 0.4083, 0.1597], ["P", "4a", 0, 0.1625, 0.5717], ["P", "4a", 0, 0.4419, 0.5216]], "relaxed_in": "r²SCAN", "starting_structure": "a calculated one from the Open Quantum Materials Database"}, "values": {"band_gap_eV": 1.55, "gap_type": "indirect", "valence_top_at": "Γ", "conduction_bottom_at": "zone-boundary point k = (0, 1, 0)", "least_direct_gap_eV": 1.83, "least_direct_gap_at": "zone-boundary point k = (0, 1, 0)", "band_gap_with_spin_orbit_eV": 1.55}, "ground_state": {"method": "r²SCAN", "program": "dft", "energy_above_hull_meV_per_atom": 0, "band_gap_eV": 1.17, "magnetic_order": "none"}, "notes_on_the_results": {"notes": ["Spin–orbit coupling doesn't change the gap in r²SCAN on this structure, and so is taken not to change HSE06's."]}, "run_times": {"this_property": ["HSE06 single point with band energies (10 atoms, 80 k-points, bands at 2 k-points): 47 s on 16 vCPUs (AMD EPYC).", "r²SCAN+SOC single point with band energies (10 atoms, 48 k-points, with a search for the band edges over many further k-points): 35 s on 16 vCPUs (AMD EPYC).", "Together these used 22 vCPU-minutes.", "Of these, the runs added for a study of the band edges with spin–orbit coupling (methods run: r²SCAN+SOC) used 9.3 vCPU-minutes.", "A calculation may also rest on runs that weren't added for it."]}}